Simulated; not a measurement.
{"formula": "RhSnS4", "space_group": "C2/m", "property": "orbital make-up of the electronic states", "method": {"name": "r²SCAN+rVV10, with Löwdin's projections of the states", "program": "our DFT code", "known_error": "In our tests on 61 crystals, our DFT code and VASP agreed within 0.05 eV on a centre and 1 point on a share nine times in ten, but another choice of orbitals often changes a share by 10 to 60% of itself, and typically moves a centre by 0.1 eV, or by 0.3 for an early metal's d and 0.7 for a metal's p."}, "notes": ["Our DFT code projects the states on free atoms' orbitals, made orthogonal by Löwdin's method, and our own script averages over energy, so counts and shares are approximate.", "A shell's centre is the mean energy of the middle 80% of its filled states, over all its element's atoms, and its marks are the means around their 10% and 90% points. Its count includes its share of the bonds, so a formally empty shell has one too.", "Energies are from the Fermi level, and states are counted down to −12 eV, or −17 for Sn 5s, Sn 5p and S 3p. A shell may have gaps between its marks, so its centre is a mean and needn't be a level. Weight in a distant band can pull a mark far out, and the centre too.", "Densities of states are of both spins, and are converged to about 5%, except beside narrow peaks and in dips. Those at the Fermi level are averaged over about 0.1 eV, so beside a steep edge they take in its tail.", "The rest of the states lies in shells that aren't named, such as most elements' outer s, or in no orbital, as between the atoms. Most metals' empty p shells aren't projected on, so their neighbours' counts and shares take in part of that weight.", "These states are calculated without spin–orbit coupling, which would split Sn 5p."], "values": {"filled_shells": {"Rh 4d": {"electrons_per_atom": 7.7, "centre_eV": -2.54, "lower_mark_eV": -4.8, "upper_mark_eV": -0.5}, "Sn 5s": {"electrons_per_atom": 1.2, "centre_eV": -7.5, "lower_mark_eV": -13.8, "upper_mark_eV": -2.7}, "Sn 5p": {"electrons_per_atom": 2.0, "centre_eV": null, "lower_mark_eV": null, "upper_mark_eV": -1.3}, "S 3p": {"electrons_per_atom": 4.4, "centre_eV": -2.69, "lower_mark_eV": -5.4, "upper_mark_eV": -0.5}}, "states_at_the_fermi_level_per_eV_per_atom": 0.66, "mean_states_per_eV_per_atom_in_ranges_from_the_fermi_level": {"−1.5 to 0 eV": 0.98, "−0.3 to 0 eV": 0.79, "0 to 0.3 eV": 0.49, "0 to 1.5 eV": 0.11}, "shares_at_the_fermi_level_percent": {"S 3p": 72, "Rh 4d": 24, "Sn 5p": 1, "the rest": 3}, "states_at_the_fermi_level_per_eV_per_atom_of_its_element": {"Rh 4d": 0.95, "Sn 5s": 0.013, "Sn 5p": 0.044, "S 3p": 0.71}}, "structure": {"cell": {"a": 10.99, "b": 3.549, "c": 6.312, "beta": 103.25}, "sites": [["Rh", "2a", 0, 0, 0], ["Sn", "2d", 0, 0.5, 0.5], ["S", "4i", 0.1284, 0, 0.3554], ["S", "4i", 0.3804, 0, 0.1]], "relaxed_in": "r²SCAN+rVV10", "starting_structure": "a calculated one from the Alexandria database"}, "ground_state": {"method": "r²SCAN+rVV10", "program": "our DFT code", "energy_above_hull_meV_per_atom": 104, "magnetic_order": "none"}, "notes_on_the_results": {"notes": ["Part of Sn 5p lies far down, among the s bands, which pull its lower mark down to −13.1 eV, and can pull its centre too, which comes out at −6.21 eV, so neither is given as a value.", "Within 1.5 eV of the Fermi level the density of states, per eV and atom and averaged over about 0.1 eV, is highest (1.28) at −0.60 eV. It stays above half of that from −2.08 to +0.03 eV, which reaches beyond those 1.5 eV. Within 1.5 eV of the Fermi level it is lowest (0.000) at +1.25 eV."]}, "run_times": {"this_property": ["Our DFT code, r²SCAN+rVV10 single point with density of states (6 atoms, 726 k-points, 3,971-point k-mesh for the density of states): 27 s on 16 vCPUs (AMD EPYC)."]}}